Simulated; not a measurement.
{"formula": "Ca2NiOsO6", "space_group": "P2_1/c", "property": "orbital make-up of the electronic states", "method": {"name": "r²SCAN+U (U = 2.4 eV on Ni), with Löwdin's projections of the states", "program": "our DFT code", "known_error": "In our tests on eleven compounds of Cr to Ni, VASP's U, which acts on other orbitals than our DFT code's, gave the d states 1 to 9 points more of the valence edge, in one made the lowest empty state another band's, and moved the d states' centre up by up to 0.4 eV and the anion's p down by up to 0.6 in the five where those were compared, while another choice of orbitals often changes a share by 10 to 60% of itself."}, "notes": ["Our DFT code projects the states on free atoms' orbitals, made orthogonal by Löwdin's method, and our own script averages over energy, so counts and shares are approximate.", "A shell's centre is the mean energy of the middle 80% of its filled states, over all its element's atoms, and its marks are the means around their 10% and 90% points. Its count includes its share of the bonds, so a formally empty shell has one too.", "What a shell has below the lowest energy that is counted, as in the 2s bands of N, O and F, is left out, so its count can be short.", "Energies are from the Fermi level, and states are counted down to −12 eV. A shell may have gaps between its marks, so its centre is a mean and needn't be a level. Weight in a distant band can pull a mark far out, and the centre too.", "The U lowers the filled states of the shell that it acts on and raises the empty ones, so these figures depend on its size.", "Densities of states are of both spins, and are converged to about 5%, except beside narrow peaks and in dips. Those at the Fermi level are averaged over about 0.1 eV, so beside a steep edge they take in its tail.", "The rest of the states lies in shells that aren't named, such as most elements' outer s, or in no orbital, as between the atoms. Most metals' empty p shells aren't projected on, so their neighbours' counts and shares take in part of that weight.", "The empty d shell of Ca is projected on for the shares, and not for the counts.", "The d shell of Ca is wide enough to take in part of the neighbours' states, so its weight at the Fermi level can be too high.", "These states are calculated without spin–orbit coupling, which would split Os 5d.", "The remaining notes are on the crystal's structure and ground state.", "The magnetic orders were compared without spin–orbit coupling, which is strong on Os, and can change which is lowest.", "r²SCAN+U can choose the wrong magnetic order, or give one to a crystal that really has none."], "caution": "The crystal's structure or ground state is in some doubt; see the notes after the results.", "values": {"filled_shells": {"Ni 3d": {"electrons_per_atom": 8.2, "centre_eV": -3.65, "lower_mark_eV": -6.2, "upper_mark_eV": -1.8}, "Os 5d": {"electrons_per_atom": 5.1, "centre_eV": -5.41, "lower_mark_eV": -7.2, "upper_mark_eV": -0.3}, "O 2p": {"electrons_per_atom": 5.1, "centre_eV": -3.75, "lower_mark_eV": -6.7, "upper_mark_eV": -1.7}}, "states_at_the_fermi_level_per_eV_per_atom": 0.24, "mean_states_per_eV_per_atom_in_ranges_from_the_fermi_level": {"−1.5 to 0 eV": 0.21, "−0.3 to 0 eV": 0.38, "0 to 0.3 eV": 0.22, "0 to 1.5 eV": 0.26}, "shares_at_the_fermi_level_percent": {"O 2p": 47, "Os 5d": 44, "Ca 3d": 3, "Ni 3d": 2, "the rest": 3}, "states_at_the_fermi_level_per_eV_per_atom_of_its_element": {"Ca 3d": 0.031, "Ni 3d": 0.059, "Os 5d": 1.08, "O 2p": 0.19}}, "structure": {"cell": {"a": 5.352, "b": 5.558, "c": 9.274, "beta": 124.7}, "sites": [["Ca", "4e", 0.2327, 0.0592, 0.7483], ["Ni", "2a", 0, 0, 0], ["Os", "2d", 0.5, 0, 0.5], ["O", "4e", 0.1594, 0.194, 0.4508], ["O", "4e", 0.2677, 0.7116, 0.4524], ["O", "4e", 0.3522, 0.0278, 0.2582]], "relaxed_in": "r²SCAN+U (U = 2.4 eV on Ni)", "starting_structure": "a calculated one from the Materials Project"}, "ground_state": {"method": "r²SCAN+U", "program": "our DFT code", "energy_above_hull_meV_per_atom": 0, "magnetic_order": "ferrimagnetic"}, "notes_on_the_results": {"notes": ["Within 1.5 eV of the Fermi level the density of states, per eV and atom and averaged over about 0.1 eV, is highest (0.64) at +1.30 eV. It stays above half of that from +1.18 to +1.48 eV. Unaveraged, it is under 0.002, as in a gap or a very light band, from about −1.07 to −0.57 eV.", "The remaining notes are on the crystal's structure and ground state.", "The electrons with a U may settle in several states, and this is the lowest that a search found in this cell.", "The crystal comes out as a metal with its U, which suits insulators: a U favours moments, and an order of charges or orbitals that would open a gap can be missed.", "Spin–orbit coupling takes the ground state's density of states at the Fermi level from 0.24 to 0.15 per eV per atom."]}, "run_times": {"this_property": ["Our DFT code, r²SCAN+U single point with density of states, 2 runs (20 atoms, 245 k-points, 1,296-point k-mesh for the density of states, spin-polarised): 2.6 to 2.8 min each on 16 vCPUs (AMD EPYC).", "Of these, the runs added for the analysis of the shells (methods run: r²SCAN+U) used 44 vCPU-minutes.", "Of these, the runs added for the analysis of the Fermi level (methods run: r²SCAN+U) used 42 vCPU-minutes.", "A calculation may also rest on runs that weren't added for it."]}}